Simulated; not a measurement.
{"formula": "CsO2", "space_group": "C2/m", "property": "a calculation that gave no result", "of": {"calculation": "magnetocrystalline anisotropy", "settings": {"functional": "r2SCAN", "self-consistent": false}}, "method": {"name": "magnetocrystalline anisotropy, for the crystal as relaxed in r²SCAN", "program": "dft"}, "notes": ["The remaining notes are on the crystal's structure and ground state.", "Where the moments lie on non-metals, the gap in r²SCAN can be far narrower than a hybrid functional's.", "r²SCAN can choose the wrong magnetic order, or give one to a crystal that really has none."], "caution": "The crystal's structure or ground state is in some doubt; see the notes after the results.", "structure": {"cell": {"a": 8.625, "b": 4.154, "c": 4.614, "beta": 121.38}, "sites": [["Cs", "2a", 0, 0, 0], ["O", "4i", 0.4097, 0, 0.412]], "relaxed_in": "r²SCAN", "starting_structure": "a calculated one from the Materials Project"}, "ground_state": {"method": "r²SCAN", "program": "dft", "energy_above_hull_meV_per_atom": 0, "magnetic_order": "ferromagnetic", "kind_of_order_is_decided_in_this_method": false}, "notes_on_the_results": {"notes": ["The anisotropy is not settled, since second variation couldn't be solved, and self-consistent runs alone aren't made for an order of so low a symmetry. The finest k-mesh has 120 points, with a smearing of 0.05 eV.", "The remaining notes are on the crystal's structure and ground state.", "The crystal's relaxation began in space group I4/mmm with 3 atoms in the primitive cell, and didn't keep that symmetry.", "The magnetic order is undecided, since an order that lay near or below parallel spins in rougher runs has no final run on this structure."]}, "run_times": {"this_calculation": ["r²SCAN single point with force-theorem magnetic anisotropy, stopped by an error (6 atoms, 120 k-points, spin-polarised): 14 s on 16 vCPUs (AMD EPYC).", "r²SCAN single point (6 atoms, 120 k-points, spin-polarised): 11 s on 4 vCPUs (AMD EPYC).", "pymatgen, Ewald sums of magnetic dipoles: 2 s on 4 vCPUs (AMD EPYC).", "Together these used 4.6 vCPU-minutes."]}}